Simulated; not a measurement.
{"fragment": "Ti(CH3)Cl3", "formula": "TiCH3Cl3", "covered_by": "Cl*, 14 in the cell, or 10.3 a nm²", "face": "C54-TiSi₂(111)", "about": "Part of a network of reactions for the thermal atomic layer deposition of TiSi2 on itself. The slab was cut from the crystal at rev-vdW-DF2's lattice (a = 4.805, b = 8.267, c = 8.541 Å), and is 6.9 Å thick, with its lowest 42% of atoms held and Si outermost. In rev-vdW-DF2 it had the lowest surface energy of 26 endings of 9 low-index faces that aren't polar, each in its smallest cell, at chemical potentials midway between those of the film's equilibria with its two neighbouring solids. In rev-vdW-DF2's tests of this slab with Cl, CO and an adatom, a finer k-mesh than the energies' moved an energy of adsorption by up to 0.01 eV (1.1%), a wider cell (where the site was the same) by 0.006 eV (0.5%), and more held layers by 0.04 eV (3.5%), where the percentages are of those energies' mean size. The film is taken to be this form of the crystal, though it may grow in another, or be amorphous.", "method": "Plane-wave PAW DFT in our DFT code. rev-vdW-DF2 made the structures and vibrations, from starts that learned potentials proposed, and r²SCAN+rVV10, optB88-vdW and RPBE are single points on those structures. optB88-vdW is close kin to rev-vdW-DF2, so their agreement shows little. RPBE has no dispersion, so it binds large fragments too weakly, to the slab and to each other. A star marks what is adsorbed. Energies are electronic, with no zero-point energy unless they say so. PET-MAD ran with D3 dispersion. The slab is Ti24Si48, with its lowest 30 atoms held, in a cell of 1.36 nm² by 27.5 Å, with a dipole correction. Its k-mesh is 2×2 shifted for structures and 3×3 for energies, which are extrapolated from a Gaussian smearing of 0.2 eV. Each energy had a search for lower electronic states. rev-vdW-DF2's also tested for a magnet, and the other methods have spin only where it found one. In a bond or a structure the slab's atoms are marked (s) and the layer's (l), and z is from the slab's highest atom under the layer alone. Atoms count as bonded within 1.22 times the sum of their covalent radii plus 0.1 Å, and hollows of different stacking aren't told apart. Wavenumbers are with the slab held still, so by the reduced mass the stretch of a bond to one of its atoms is too low, by up to about half where that atom is much the lighter. The layer is held still too, so the stretch of a heavy atom's bond to one of its light atoms can be several times too low. The layer's copies are spectators, and whatever the equation names is added to them. Every structure has that same count, which stay whole on the slab but are arranged anew, and its energy is taken against the layer alone, as its own search arranged it, which needn't be the lowest way. What is added can squeeze the spectators into the rest of a small cell, which can cost more than on a wide face at this coverage. Only a metal atom that is added, bare or in a complex, may bond to spectators, and not if one of its ligands is their like. Any other bond to one counts as another species, and so as another step. Whether such a layer would form, or last at a process's temperature, isn't tested here.", "the_layer_alone_in_rev-vdW-DF2": {"copies_by_their_bonds": {"Cl to 1 Si and 1 Ti": 6, "Cl to 1 Si": 6, "Cl to 1 Si and 2 Ti": 2}, "it_rebuilds_the_face": "It moves atoms of the slab by up to about 1.6 Å."}, "known_errors": ["Against 9 binding energies of H, O and small molecules on Ru, Rh and Ir, derived from measurements, the mean absolute error was 0.33 eV (29% of the mean size) in rev-vdW-DF2, 0.49 (43%) in r²SCAN+rVV10, 0.33 (29%) in optB88-vdW and 0.29 (25%) in RPBE. In rev-vdW-DF2, all of them were too strong. RPBE's error is mostly that of NH₃ and two alkanes, which it binds too weakly or not at all. In rev-vdW-DF2, 7 differences between them of over 0.2 eV (0.61 on average) were 25% off, and 100% had the right sign. So rev-vdW-DF2 missed our pass mark (0.2 eV and 25%, with differences under 50% off and 85% right in sign). Trends between faces are barely tested. No measured case had a halogen, a precursor or a large ligand, or was on Mo or a compound.", "In all 26 whole reactions that were checked against tabulated enthalpies (of metal halides, carbonyls and RuO₄), all four methods put the way from the gaseous precursor to the film too far uphill, by a mean 1.6 to 1.9 eV a molecule (47% to 57% of the mean size). Their spread doesn't show this error, and how it's shared among the steps is unknown.", "That check is of clean faces. Among spectators only two values were checked, water's binding among O on Ru and CO's barrier to burning among O on Rh (with 0.44 of a layer, against the measured 0.5), and the mean absolute error was 0.18 eV (20% of the mean size) in rev-vdW-DF2, 0.33 (37%) in r²SCAN+rVV10, 0.18 (21%) in optB88-vdW and 0.27 (30%) in RPBE. These are too few for a pass.", "A lower arrangement may exist. A fragment that is no step's reactant has seldom had such a start.", "Of 161 random states and tops on covered faces, a search twice as long from another seed found one lower by over 0.1 eV for 29 (18%), by 1.12 eV at most, and only a higher one for 25. It found one for 1 of the 2 that had none.", "In 14 random cases with no spin in the narrower cells, VASP's r²SCAN+rVV10 gave the saddles' heights over their two ends within 0.008 eV of this program's on average (1.0% of their mean size), and 0.04 eV at worst."], "search": "The learned potential PET-MAD relaxed 112 starts, and then 96 changes to the lowest. The starts brought the free molecule down onto the layer or into a hole in it, or took its poses from the clean face, so a lower form may lie behind a barrier. Some were set aside, as one of the slab's atoms left its site (31 starts); a spectator rose out of contact with the slab (12 starts); it bonded to a spectator (8 starts). Another learned potential relaxed the lowest again. DFT relaxed 5 of the proposed structures.", "reaction": "Ti(CH3)Cl3(g) → Ti(CH3)Cl3*", "its_energy_eV": {"covered": {"rev-vdW-DF2": -0.42, "r²SCAN+rVV10": -0.44, "optB88-vdW": -0.58, "RPBE": 0.23, "range": "0.81 eV, 194% of their mean size (0.16 eV without RPBE)", "signs": "differ, but only by RPBE's"}, "clean": {"rev-vdW-DF2": -1.11, "r²SCAN+rVV10": -1.08, "optB88-vdW": -1.14, "RPBE": 0.09}}, "rise_from_the_clean_face_eV": {"rev-vdW-DF2": 0.69, "r²SCAN+rVV10": 0.64, "optB88-vdW": 0.57, "RPBE": 0.14, "range": "0.55 eV, 108% of their mean size (0.12 eV without RPBE)", "signs": "agree"}, "in_rev-vdW-DF2": {"bonded": "it lies clear of the slab", "bonded_on_the_clean_face": "Ti to 3 Si and 1 Ti; C to 1 Si; Cl to 1 Si", "bonds_to_the_slab_Å": "none, and the nearest contact is 4.13 Å", "own_bonds_Å": {"Ti1–C2": 2.04, "C2–H3": 1.1, "C2–H4": 1.1, "C2–H5": 1.1, "Ti1–Cl6": 2.19, "Ti1–Cl7": 2.2, "Ti1–Cl8": 2.19}, "bader_charge_e": 0.01, "bader_charges_e": {"Ti1": 1.88, "C2": -0.43, "H3": 0.03, "H4": 0.04, "H5": 0.03, "Cl6": -0.51, "Cl7": -0.53, "Cl8": -0.51}, "work_function_eV": {"the_layer_alone": 5.29, "with_it": 5.14}, "wavenumbers_cm-1": "15 17 29 37 42 43 109 112 123 149 154 157 376 440 448 527 534 542 1096 1351 1353 2922 3020 3024", "to_the_nearest_spectators_Å": ["Cl7–Cl(l) 3.51", "Cl7–Cl(l) 3.57", "Cl7–Cl(l) 3.71"], "structure_Å": "Ti1 0.00 0.00 4.60; C2 -1.90 0.47 5.16; H3 -1.94 1.55 5.40; H4 -2.58 0.24 4.32; H5 -2.17 -0.12 6.05; Cl6 1.26 0.53 6.30; Cl7 0.40 1.24 2.83; Cl8 -0.02 -2.15 4.19; Cl(l) 0.24 2.90 -0.26; Cl(l) 0.40 -1.58 0.64; Cl(l) 3.10 2.36 0.55"}, "notes": ["Ti(CH3)Cl3* is bound differently on the clean face (Ti to 3 Si and 1 Ti; C to 1 Si; Cl to 1 Si), so the two faces' values are of unlike states."], "doubts": ["Some of these results are doubtful; see the notes after them."], "notes_on_the_results": {"doubts": ["Ti(CH3)Cl3*, with the layer, moves an atom of the slab by about 1.91 Å, so it doesn't simply lie on the face as that was cut.", "On PET-MAD 25 of 112 starts of Ti(CH3)Cl3* broke up, so it may split where it reaches the slab, as most of those starts put it in a ready hole in the layer. Its state is only the lowest that stayed whole.", "In rev-vdW-DF2 1 of 5 starts of Ti(CH3)Cl3* on the clean face didn't stay as they were. The lowest of those became TiCl3* + CH3*, 0.35 eV below the given state, which may be short-lived."]}, "run_times": ["a search for a fragment's layers with the learned potential PET-MAD (96 atoms): 2,036 s on 16 vCPUs (AMD EPYC).", "anneals by molecular dynamics, and relaxations with a learned potential, and not DFT (86 atoms): 77 s on one shared H100.", "relaxations with a learned potential, and not DFT, 2 runs (86 to 94 atoms): 2 s each on one shared H100.", "rev-vdW-DF2 relaxation of a slab in our DFT code, 10 runs (86 to 94 atoms): 74 to 621 s each on 16 vCPUs (AMD EPYC, Intel Xeon).", "rev-vdW-DF2 single point on a slab in our DFT code, with a search for lower electronic states, 7 runs (86 to 94 atoms): 25 to 1,148 s each on 16 vCPUs (AMD EPYC, Intel Xeon).", "a search for a fragment's poses with the learned potential PET-MAD (80 atoms): 758 s on 16 vCPUs (AMD EPYC).", "a search for a fragment's poses among spectators with the learned potential PET-MAD (94 atoms): 1,384 s on 16 vCPUs (AMD EPYC).", "r²SCAN+rVV10 single point on a slab in our DFT code, with a search for lower electronic states, 4 runs (86 to 94 atoms): 119 to 348 s each on 16 vCPUs (AMD EPYC, Intel Xeon).", "optB88-vdW single point on a slab in our DFT code, with a search for lower electronic states, 4 runs (86 to 94 atoms): 48 to 173 s each on 16 vCPUs (AMD EPYC, Intel Xeon).", "RPBE single point on a slab in our DFT code, with a search for lower electronic states, 4 runs (86 to 94 atoms): 35 to 46 s each on 16 vCPUs (AMD EPYC, Intel Xeon).", "rev-vdW-DF2 force constants of an adsorbate by finite differences in our DFT code, 2 runs (94 atoms): 341 to 1,048 s each on 16 vCPUs (AMD EPYC, Intel Xeon).", "rev-vdW-DF2 relaxation with a molecule's height held in our DFT code, with the learned potential PET-MAD choosing the steps (94 atoms): 477 s on 16 vCPUs (AMD EPYC)."]}